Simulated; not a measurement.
{"formula": "InTc3O12", "space_group": "R3c", "property": "Bader charges", "method": {"name": "r²SCAN, with Bader's analysis of the density", "program": "our DFT code", "known_error": "In our tests on over 100 crystals, our DFT code's and VASP's mean charges of an element differed by 0.01 e in the median, and by about 0.3 e at most, in perchlorates, where our DFT code's match a calculation with all the electrons."}, "notes": ["Sites are numbered by element in the order of the structure's list, and are given only where an element's atoms differ by 0.05 e or more.", "A Bader charge is not an oxidation state: in a salt it's usually smaller, and in an alloy it also counts how the atoms share the space.", "Our own script averages the atoms' charges, and gives any maximum of the density on a bond between two like atoms of a non-metal or metalloid to those atoms.", "The remaining notes are on the crystal's structure and ground state.", "The gap in r²SCAN is typically 20 to 30% too narrow, by our tests."], "structure": {"cell": {"a": 8.722, "c": 28.859}, "sites": [["In", "6a", 0, 0, 0], ["Tc", "18b", -0.0005, 0.3034, 0.4105], ["O", "18b", 0.0535, 0.519, 0.5453], ["O", "18b", 0.0745, 0.2238, 0.0432], ["O", "18b", 0.0942, 0.5122, 0.4297], ["O", "18b", 0.1756, 0.4403, 0.1245]], "relaxed_in": "r²SCAN", "starting_structure": "a calculated one from the Alexandria database"}, "values": {"mean_charges_e": {"In": 2.14, "Tc": 2.63, "O": -0.84}, "charges_of_unlike_sites_e": {"O1": -0.72, "O2": -0.96, "O3": -0.69, "O4": -0.97}, "mean_basin_volumes_Å3": {"In": 11.4, "Tc": 11.4, "O": 18.7}}, "ground_state": {"method": "r²SCAN", "program": "our DFT code", "energy_above_hull_meV_per_atom": 0, "magnetic_order": "none"}, "notes_on_the_results": {"notes": ["The basins leave out 15% of the cell, where the density is under 0.001 electrons per bohr³."]}, "run_times": {"this_property": ["Our DFT code, r²SCAN single point with Bader charges (32 atoms, 108 k-points): 14 s on 16 vCPUs (AMD EPYC)."]}}